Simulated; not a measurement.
{"formula": "CaSiN2", "space_group": "Pbca", "property": "relaxed structure and ground state", "method": {"name": "SCAN", "program": "VASP 6.6.1", "in_general": "The crystal is relaxed with density functional theory in VASP, a plane-wave PAW code, using SCAN, a meta-GGA functional, with spin. DFT starts from a learned potential's guess (PET-MAD or PET-OMat) where that lies near the starting structure, and from the starting structure too where the guess goes far. A few collinear magnetic orders are tried wherever a moment survives, and the relaxation keeps the starting symmetry unless such an order lowers it. All this is at 0 K, for perfectly ordered crystals, without zero-point energy, spin–orbit coupling, a Hubbard U or long-range dispersion forces. VASP gives the energies, forces and stresses, and our own optimiser moves the atoms and the cell, with the stress corrected for the finite cutoff."}, "values": {"volume_Å3_per_atom": 11.99, "density_g_per_cm3": 3.33, "formation_energy_eV_per_atom": -1.446, "band_gap_eV": 4.01, "least_direct_gap_eV": 4.01, "magnetic_order": "none"}, "structure": {"cell": {"a": 5.11, "b": 10.175, "c": 14.764}, "sites": [["Ca", "8c", 0.1514, 0.2255, 0.1875], ["Ca", "8c", 0.2408, 0.509, 0.5652], ["Si", "8c", 0.1831, 0.23, 0.4373], ["Si", "8c", 0.2272, 0.5164, 0.812], ["N", "8c", 0.095, 0.5232, 0.2156], ["N", "8c", 0.1493, 0.7233, 0.0355], ["N", "8c", 0.1955, 0.5732, 0.4091], ["N", "8c", 0.223, 0.18, 0.8381]], "relaxed_in": "SCAN", "starting_structure": "a measured one from the Crystallography Open Database", "before_relaxation": {"space_group": "Pbca", "cell": {"a": 5.123, "b": 10.207, "c": 14.823}, "sites": [["Ca", "8c", 0.1538, 0.2259, 0.1876], ["Ca", "8c", 0.2414, 0.5097, 0.565], ["Si", "8c", 0.1828, 0.23, 0.4372], ["Si", "8c", 0.2265, 0.5166, 0.8121], ["N", "8c", 0.0949, 0.5226, 0.2155], ["N", "8c", 0.1495, 0.7239, 0.0354], ["N", "8c", 0.1972, 0.5732, 0.409], ["N", "8c", 0.2238, 0.1798, 0.8382]]}}, "measured": ["Measured at 150 K: a = 5.123 Å, b = 10.207 Å and c = 14.823 Å (Gál et al., Inorganic Chemistry, 2004; COD 4311197). The relaxed volume is 1.0% smaller. In the measured cell, the relaxed fractional coordinates put every atom within 0.02 Å of its measured place."], "notes_on_the_results": {"notes": ["Relaxed CaSiN₂: space group Pbca, 64 atoms in the primitive cell, 11.99 Å³ per atom, 3.33 g/cm³", "Neighbours: Ca1 has 8 N at 2.42 to 3.10 Å, 2 Si at 3.02 and 3.10 Å and 1 Ca at 3.03 Å [2 more N at 3.67 to 3.70 Å]. Ca2 has 6 N (4 at 2.40 to 2.47 and 2 at 2.80 to 3.02 Å), 1 Si at 2.96 Å and 1 Ca at 3.03 Å [2 more N at 3.27 to 3.36 Å]. Si1 and Si2 have 4 N at 1.73 to 1.76 Å [SiN₄ tetrahedron, angles 104 to 120°]. N1 and N3 have 2 Si at 1.74 to 1.76 Å (126 to 129° apart) and 4 Ca (2 at 2.40 to 2.47 and 2 at 2.75 to 3.07 Å). N2 and N4 have 2 Si at 1.73 to 1.75 Å (131 to 135° apart) and 3 Ca (2 at 2.42 to 2.47 and 1 at 2.80 to 3.10 Å). The shortest Si–Si distance is 3.12 Å.", "Formation energy: −1.446 eV per atom, from fcc Ca (space group Fm-3m), Si (space group Fd-3m) and N₂ molecules.", "Magnetism: no moments survive from a start with parallel spins.", "Band gap (SCAN): 4.01 eV, direct, at Γ. The conduction bands are as low at a point near k = (0, 0.17, 0), to within 0.01 eV. Here k is in the reciprocal axes of the conventional cell."]}, "run_times": {"this_calculation": ["The learned potential PET-MAD, first guess at the structure, which DFT may not use (64 atoms): 13 s on 4 vCPUs (Intel Xeon).", "VASP, SCAN single point, 2 runs (64 atoms): 17 min (6 k-points, spin-polarised, light settings) and 24 min (30 k-points) on 16 vCPUs (AMD EPYC).", "The learned potential PET-OMat, finite-difference Hessian to precondition DFT's relaxation (64 atoms): 15 s on 4 vCPUs (AMD EPYC).", "VASP, SCAN relaxation (64 atoms, 6 k-points, 3 steps): 31 min on 16 vCPUs (AMD EPYC).", "VASP, SCAN single point with band energies (64 atoms, 16 k-points, bands at 40 k-points): 78 min on 16 vCPUs (AMD EPYC).", "Together these used 40 vCPU-hours."]}}